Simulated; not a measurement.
{"formula": "Sc3Pd5Zn", "space_group": "P6_3/mcm", "property": "electric field gradients and quadrupole couplings", "method": {"name": "r²SCAN", "program": "our DFT code", "known_error": "In our tests on 74 crystals, 83 quadrupole couplings of various elements lay typically 10% from the measured ones, and within 25% four times in five, though small ones can be far off."}, "notes": ["The gradients are for atoms at rest. Vzz is the tensor's principal value of largest size. A coupling is the size of eQVzz/h, for the isotope's tabulated quadrupole moment Q (Stone, IAEA, INDC(NDS)-0833, 2021). A site's number counts its element's sites in the structure's order."], "caution": "Some of these results are doubtful; see the notes after them.", "structure": {"cell": {"a": 7.926, "c": 5.502}, "sites": [["Sc", "6g", 0.364, 0, 0.25], ["Pd", "4d", "1/3", "2/3", 0], ["Pd", "6g", 0.7001, 0, 0.25], ["Zn", "2b", 0, 0, 0]], "relaxed_in": "r²SCAN", "starting_structure": "a calculated one from the Alexandria database"}, "values": {"sites": {"Sc": {"Vzz_1e21_V_per_m2": 1.37, "asymmetry": 0.64, "Vzz_axis": "along c (towards a neighbouring Pd)", "isotope": "45Sc", "quadrupole_coupling_size_MHz": 7.28, "highest_NQR_line_MHz": 1.49}, "Pd1": {"Vzz_1e21_V_per_m2": -8.94, "asymmetry": 0.0, "isotope": "105Pd", "quadrupole_coupling_size_MHz": 143, "highest_NQR_line_MHz": 42.8}, "Pd2": {"Vzz_1e21_V_per_m2": 2.96, "asymmetry": 0.74, "isotope": "105Pd", "quadrupole_coupling_size_MHz": 47.3, "highest_NQR_line_MHz": 13.1}, "Zn": {"Vzz_1e21_V_per_m2": 0.33, "asymmetry": 0.0, "isotope": "67Zn", "quadrupole_coupling_size_MHz": 0.971, "highest_NQR_line_MHz": 0.291}}}, "ground_state": {"method": "r²SCAN", "program": "our DFT code", "energy_above_hull_meV_per_atom": 54, "magnetic_order": "none"}, "notes_on_the_results": {"notes": ["The gradient at Pd1 and Pd2 is what is left of large parts that cancel. In our repeats of gradients over 0.3 × 10²¹ V/m² that passed our other checks, our DFT code's and VASP's sizes differed by over a quarter at 3 of 36 sites of Pd and 12 of 55 of Pt.", "At Pd1, Pd2 and Zn, a coarser mesh of k-points may change the gradient by up to a quarter, or by 0.04 × 10²¹ V/m² where it is small."]}, "run_times": {"this_property": ["Our DFT code, r²SCAN single point with electric field gradients, 2 runs (18 atoms): 14 s (441 k-points) and 26 s (768 k-points) on 16 vCPUs (Intel Xeon)."]}}